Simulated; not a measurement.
{"formula": "Li2MgCoCl6", "space_group": "R3", "property": "relaxed structure and formation energy", "method": {"name": "r²SCAN+U (U = 2.3 eV on Co)", "program": "dft", "known_error": "On oxides and halides with a U in our tests, it missed measured formation enthalpies by 0.03 eV per atom and volumes by 1% on average. Its competing phases and elements may have used any of our builds. Put on one zero, their energies agreed within 0.13 meV per atom in nine of ten, but about one magnetic run in fifty ended in another state."}, "notes": ["A learned potential took the relaxation's first steps, and DFT finished it. No distortion of lower symmetry was looked for, except any that an order of spins or orbitals brings, so the crystal may be unstable against one.", "The hull is built from a list of measured and predicted phases of these elements, in the same method. Most of those were relaxed by a learned potential and then loosely by DFT, which in a few left the potential's cell as it was.", "The energies of the metals with a U, and of O₂, F₂ and Cl₂, each have a shift that is fitted to measured formation enthalpies.", "A label such as Li1 counts that element's sites, in the structure's order.", "The formation energy is relative to bcc Li, hcp Mg, Co's fitted energy and Cl₂'s fitted energy.", "Our list of phases has no other structure of this formula, so none was compared.", "Its gap is called direct or indirect in the zone of the magnetic cell, which is twice as large as the crystal's primitive cell and folds its bands.", "In our tests on five chlorides and bromides, the gap in r²SCAN with a U was up to 1.5 eV too narrow.", "r²SCAN+U can choose the wrong magnetic order, or give one to a crystal that really has none."], "caution": "Some of these results are doubtful; see the notes after them.", "structure": {"cell": {"a": 6.279, "c": 17.099}, "sites": [["Li", "3a", 0, 0, 0], ["Li", "3a", 0, 0, 0.5002], ["Mg", "3a", 0, 0, 0.1941], ["Co", "3a", 0, 0, 0.6942], ["Cl", "9b", 0.0235, 0.3436, 0.7673], ["Cl", "9b", 0.0262, 0.6766, 0.2691]], "relaxed_in": "r²SCAN+U (U = 2.3 eV on Co)", "before_relaxation": {"source": "a calculated one from the Alexandria database", "space_group": "R3", "cell": {"a": 6.321, "c": 17.141}, "sites": [["Li", "3a", 0, 0, 0], ["Li", "3a", 0, 0, 0.5001], ["Mg", "3a", 0, 0, 0.1942], ["Co", "3a", 0, 0, 0.6941], ["Cl", "9b", 0.0255, 0.3409, 0.7668], ["Cl", "9b", 0.0295, 0.6776, 0.2692]]}}, "values": {"formation_energy_eV_per_atom": -1.758, "energy_above_hull_meV_per_atom": 35, "band_gap_eV": 3.34, "gap_is_direct": false, "least_direct_gap_eV": 3.37, "density_g_per_cm3": 2.64, "volume_Å3_per_atom": 19.46, "magnetic_order": "antiferromagnetic", "kind_of_order_is_decided_in_this_method": false, "net_moment_μB_per_formula_unit": 0.0, "dimensions_of_bonding": 3, "is_polar": true, "nearest_neighbours_Å": {"Co–Cl": 2.43, "Li–Cl": 2.47, "Mg–Cl": 2.48}, "neighbours": {"Li1": "6 Cl (3 at 2.47 and 3 at 2.63 Å) [LiCl₆ octahedron, angles 82 to 102°]", "Li2": "6 Cl (3 at 2.48 and 3 at 2.63 Å) [LiCl₆ octahedron, angles 81 to 101°]", "Mg": "6 Cl (3 at 2.48 and 3 at 2.55 Å) [MgCl₆ octahedron, angles 85 to 96°]", "Co": "6 Cl (3 at 2.43 and 3 at 2.51 Å) [CoCl₆ octahedron, angles 85 to 96°]", "Cl1": "1 Co at 2.43 Å, 2 Li at 2.48 and 2.63 Å and 1 Mg at 2.55 Å", "Cl2": "2 Li at 2.47 and 2.63 Å, 1 Mg at 2.48 Å and 1 Co at 2.51 Å"}, "shortest_distances_of_other_pairs_Å": {"Li–Co": 3.32, "Li–Mg": 3.32}, "lowest_mixture_of_other_formulas": [{"formula": "Li2MgCl4", "space_group": "Imma", "share_of_atoms": 0.7, "formation_energy_eV_per_atom": -2.102, "structure_is_from": "the Materials Project"}, {"formula": "CoCl2", "space_group": "R-3m", "share_of_atoms": 0.3, "formation_energy_eV_per_atom": -1.074, "structure_is_from": "the Materials Project"}], "energy_above_that_mixture_meV_per_atom": 35}, "notes_on_the_results": {"notes": ["The lowest orders that were compared lie within 1 meV per magnetic atom of each other, so in this method the crystal would order only below about 10 K, if at all, unless other pairs of spins couple more strongly.", "Through its 6 Cl, Li1 shares a face with 1 Mg, edges with 3 Co, and corners with 6 Li (Li–Cl–Li 129 to 130°) and 3 Mg. Through its 6 Cl, Li2 shares a face with 1 Co, edges with 3 Mg, and corners with 6 Li (Li–Cl–Li 129 to 130°) and 3 Co. Through its 6 Cl, Mg shares a face with 1 Li, edges with 3 Li, and corners with 3 Li and 6 Co. Through its 6 Cl, Co shares a face with 1 Li, edges with 3 Li, and corners with 3 Li and 6 Mg.", "The magnetic order is undecided, since the lowest states are too close to rank with confidence.", "Occupations of the d shells' natural orbitals, out of 1 for each spin, with U = 2.3 eV on Co: Co, majority 1.00 × 5 and minority 1.00 × 2, 0.12 × 2, 0.04.", "The electrons with a U may settle in several states, and this is the lowest that a search found in this cell."]}, "run_times": {"relaxation_and_ground_state": ["The learned potential PET-OMat, first guess at the structure, which DFT may not use (10 atoms): 11 s on 4 vCPUs (AMD EPYC).", "r²SCAN+U single point, 8 runs: from 9 s (10 atoms, 4×4×4 k-mesh, light settings) to 18 s (20 atoms, 32 k-points, spin-polarised, light settings) on 4 vCPUs (Intel Xeon), summing to 1.9 min.", "r²SCAN+U single point, 4 runs (spin-polarised): from 13 s to 38 s (both of those: 20 atoms, 32 k-points, light settings) on 16 vCPUs (Intel Xeon), summing to 80 s.", "r²SCAN+U search for the lowest filling of the orbitals, 2 runs (16 k-points, spin-polarised, light settings): 26 s (20 atoms) and 27 s (10 atoms) on 4 vCPUs (Intel Xeon).", "r²SCAN+U relaxation (10 atoms, 4×4×4 k-mesh, spin-polarised, 5 steps): 14 s on 16 vCPUs (Intel Xeon).", "r²SCAN+U single point with band energies, 2 runs (20 atoms, 108 k-points, spin-polarised): 37 s (bands at 26 k-points) and 4.3 min (bands at 50 k-points) on 16 vCPUs (Intel Xeon).", "Together these used 1.9 vCPU-hours."]}}